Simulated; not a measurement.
{"formula": "BaCu3V2O8(OH)2", "space_group": "C2/m", "property": "lattice thermal conductivity", "of": {"temperature_K": 300}, "method": {"name": "harmonic phonons by finite displacements in r²SCAN", "program": "Our DFT code for the forces and phonopy 4.13 for the interpolation, with our own scripts for the force constants and sums", "known_error": "In our tests of r²SCAN, 11 of 136 crystals with a measured structure had an imaginary mode, and in 7 crystals whose lowest mode was at 20i to 73i cm⁻¹, VASP's lay within 9 cm⁻¹ of it."}, "notes": ["Its magnetic state has less symmetry than its space group, as has any distortion that comes with it, which can split modes, and where it makes two kinds of one named point, the softer is listed.", "Wavevectors q are in the reciprocal axes of the conventional cell.", "The remaining notes are on the crystal's structure and ground state.", "r²SCAN can choose the wrong magnetic order, or give one to a crystal that really has none."], "caution": "Some of these results are doubtful; see the notes after them.", "structure": {"cell": {"a": 10.162, "b": 5.954, "c": 7.878, "beta": 118.54}, "sites": [["Ba", "2a", 0, 0, 0], ["Cu", "2c", 0, 0, 0.5], ["Cu", "4f", 0.25, 0.25, 0.5], ["V", "4i", 0.4212, 0, 0.2308], ["O", "4i", 0.2108, 0, 0.623], ["O", "4i", 0.2845, 0, 0.2949], ["O", "4i", 0.3402, 0, 0.9891], ["O", "8j", 0.0299, 0.255, 0.3184], ["H", "4i", 0.2631, 0, 0.7695]], "relaxed_in": "r²SCAN", "starting_structure": "a measured one from the Crystallography Open Database"}, "values": {"conductivity_W_per_m_K": null}, "ground_state": {"method": "r²SCAN", "program": "our DFT code", "energy_above_hull_meV_per_atom": 0, "magnetic_order": "antiferromagnetic"}, "notes_on_the_results": {"notes": ["No conductivity was calculated, since the Boltzmann equation needs every phonon to be real.", "There are imaginary modes at 4 of the 6 wavevectors that were calculated. The lowest calculated mode is 84i cm⁻¹ at q = (1, 0, 1/2). It has 70% of its kinetic energy on O, 16% on V and 13% on Cu. O moves furthest. So the crystal would distort at 0 K, unless zero-point motion prevents it. Heat can make such a structure stable, which harmonic phonons can't show.", "The remaining notes are on the crystal's structure and ground state.", "In its magnetic order, a distortion shifts atoms by up to 0.07 Å, which is averaged out in the structure that is given.", "Without a U, the gap in r²SCAN of a compound with moments on an open d shell can be several times too narrow."]}, "run_times": {"this_property": ["Our DFT code, r²SCAN single point, 248 runs (spin-polarised): from 26 s (36 atoms, 64 k-points) to 3.3 min (72 atoms, 32 k-points) on 16 vCPUs, summing to 4.4 h.", "Our DFT code, PBEsol+U single point, 2 runs (36 atoms, 24 k-points, spin-polarised): 31 to 39 s each on 4 vCPUs (AMD EPYC).", "Our DFT code, PBEsol+U single point (36 atoms, 100 k-points, spin-polarised): 37 s on 16 vCPUs (AMD EPYC).", "Our DFT code, PBEsol+U search for the lowest filling of the orbitals (36 atoms, 9 k-points, spin-polarised, light settings): 1.9 min on 4 vCPUs (AMD EPYC).", "Our DFT code, PBEsol+U relaxation (36 atoms, 24 k-points, spin-polarised, 8 steps): 35 s on 16 vCPUs (AMD EPYC).", "Our DFT code, PBEsol+U single point with band energies, 2 runs (36 atoms, 100 k-points, spin-polarised): 55 s (bands at 28 k-points) and 79 s (bands at 76 k-points) on 16 vCPUs (AMD EPYC).", "Our DFT code, PBEsol+U DFPT permittivity and Born charges with their ground state (36 atoms, 36 k-points, further k-points of its own for the field's response, spin-polarised): 83 s on 16 vCPUs (AMD EPYC).", "phonopy, phonon spectrum and thermal properties from given force constants (18 atoms): 7 s on 4 vCPUs (AMD EPYC).", "phonopy, phonon density of states from given force constants (18 atoms): 5 s on 4 vCPUs (AMD EPYC).", "Together these used 71 vCPU-hours."]}}